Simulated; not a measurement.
{"series": "insertion in a surface bond, as the crystal changes (reaction: GaH(g) + H* → GaH₂*; face: (000-1); cover of the other sites: H; at a surface N atom, with one top atom in four uncovered)", "what_changes": "the crystal", "about": "These values are gathered from the members' own records, and the series may have further members that aren't given here. A pair of members is compared in the methods that have both. The methods disagree on it if two put it in opposite orders, each by more than any stated margin, and it's otherwise too close to tell if one is within that margin. Signs are counted likewise. A percentage is null where the mean size is within the margin. Agreement between methods doesn't show that they're right.", "quantities": [{"quantity": "the barrier from the lowest earlier minimum on the surface to the saddle, in eV", "methods_and_checks": ["Plane-wave PAW DFT on slabs in the DFT code, with no zero-point terms. A learned potential proposed the structures, r²SCAN+rVV10 converged them, and any other method is a single point on those. This sort of step hasn't been checked against measurements. Where 17 of our saddles' energies from the gas were set against experiments, mostly for small molecules on silicon and metals, r²SCAN+rVV10 was off by 0.38 eV on average (70% of their mean size), and too low in 16. On the same structures the error was 0.30 eV (55%) in rev-vdW-DF2, 0.28 eV (51%) in RPBE. RPBE has no dispersion term, so can put a state that dispersion binds, as it does a large adsorbed molecule, far too high. The methods' agreement is therefore also counted without it."], "members": [{"member": "AlN", "r²SCAN+rVV10": 1.26, "HSE06-D3(BJ)": 1.41, "rev-vdW-DF2": 1.26, "RPBE": 1.25, "ωB97M-V": 1.58}, {"member": "GaN", "r²SCAN+rVV10": 1.25, "HSE06-D3(BJ)": 1.43, "rev-vdW-DF2": 1.25, "RPBE": 1.24, "ωB97M-V": 1.58}, {"member": "InN", "r²SCAN+rVV10": 1.26, "HSE06-D3(BJ)": 1.43, "rev-vdW-DF2": 1.23, "RPBE": 1.2}], "agreement": {"margin": 0.03, "all methods but RPBE": {"on_each_member's_sign": {"agree": 3, "disagree": 0}, "on_each_pair's_order": {"agree": 0, "disagree": 0, "too_close_to_tell": 3}}, "all methods": {"on_each_member's_sign": {"agree": 3, "disagree": 0}, "on_each_pair's_order": {"agree": 0, "disagree": 0, "too_close_to_tell": 3}}, "HSE06-D3(BJ) against r²SCAN+rVV10": {"on_each_member's_sign": {"agree": 3, "disagree": 0}, "on_each_pair's_order": {"agree": 0, "disagree": 0, "too_close_to_tell": 3}, "mean_difference": 0.167, "mean_absolute_difference_as_percent_of_the_mean_size": 13.3, "mean_absolute_difference_in_changes_between_members_as_percent_of_their_mean_size": null}, "rev-vdW-DF2 against r²SCAN+rVV10": {"on_each_member's_sign": {"agree": 3, "disagree": 0}, "on_each_pair's_order": {"agree": 0, "disagree": 0, "too_close_to_tell": 3}, "mean_difference": -0.01, "mean_absolute_difference_as_percent_of_the_mean_size": 0.8, "mean_absolute_difference_in_changes_between_members_as_percent_of_their_mean_size": null}, "ωB97M-V against r²SCAN+rVV10": {"on_each_member's_sign": {"agree": 2, "disagree": 0}, "on_each_pair's_order": {"agree": 0, "disagree": 0, "too_close_to_tell": 1}, "mean_difference": 0.325, "mean_absolute_difference_as_percent_of_the_mean_size": 25.9, "mean_absolute_difference_in_changes_between_members_as_percent_of_their_mean_size": null}, "RPBE against r²SCAN+rVV10": {"on_each_member's_sign": {"agree": 3, "disagree": 0}, "on_each_pair's_order": {"agree": 0, "disagree": 0, "too_close_to_tell": 3}, "mean_difference": -0.0267, "mean_absolute_difference_as_percent_of_the_mean_size": 2.1, "mean_absolute_difference_in_changes_between_members_as_percent_of_their_mean_size": null}}}, {"quantity": "the largest rise on the whole way from the reactants to the products, any desorption included, in eV", "methods_and_checks": ["Plane-wave PAW DFT on slabs in the DFT code, with no zero-point terms. A learned potential proposed the structures, r²SCAN+rVV10 converged them, and any other method is a single point on those. This sort of step hasn't been checked against measurements. Where 17 of our saddles' energies from the gas were set against experiments, mostly for small molecules on silicon and metals, r²SCAN+rVV10 was off by 0.38 eV on average (70% of their mean size), and too low in 16. On the same structures the error was 0.30 eV (55%) in rev-vdW-DF2, 0.28 eV (51%) in RPBE. RPBE has no dispersion term, so can put a state that dispersion binds, as it does a large adsorbed molecule, far too high. The methods' agreement is therefore also counted without it."], "members": [{"member": "AlN", "r²SCAN+rVV10": 1.26, "HSE06-D3(BJ)": 1.41, "rev-vdW-DF2": 1.26, "RPBE": 1.25, "ωB97M-V": 1.58}, {"member": "GaN", "r²SCAN+rVV10": 1.25, "HSE06-D3(BJ)": 1.43, "rev-vdW-DF2": 1.25, "RPBE": 1.24, "ωB97M-V": 1.58}, {"member": "InN", "r²SCAN+rVV10": 1.26, "HSE06-D3(BJ)": 1.43, "rev-vdW-DF2": 1.23, "RPBE": 1.2}], "agreement": {"margin": 0.03, "all methods but RPBE": {"on_each_member's_sign": {"agree": 3, "disagree": 0}, "on_each_pair's_order": {"agree": 0, "disagree": 0, "too_close_to_tell": 3}}, "all methods": {"on_each_member's_sign": {"agree": 3, "disagree": 0}, "on_each_pair's_order": {"agree": 0, "disagree": 0, "too_close_to_tell": 3}}, "HSE06-D3(BJ) against r²SCAN+rVV10": {"on_each_member's_sign": {"agree": 3, "disagree": 0}, "on_each_pair's_order": {"agree": 0, "disagree": 0, "too_close_to_tell": 3}, "mean_difference": 0.167, "mean_absolute_difference_as_percent_of_the_mean_size": 13.3, "mean_absolute_difference_in_changes_between_members_as_percent_of_their_mean_size": null}, "rev-vdW-DF2 against r²SCAN+rVV10": {"on_each_member's_sign": {"agree": 3, "disagree": 0}, "on_each_pair's_order": {"agree": 0, "disagree": 0, "too_close_to_tell": 3}, "mean_difference": -0.01, "mean_absolute_difference_as_percent_of_the_mean_size": 0.8, "mean_absolute_difference_in_changes_between_members_as_percent_of_their_mean_size": null}, "ωB97M-V against r²SCAN+rVV10": {"on_each_member's_sign": {"agree": 2, "disagree": 0}, "on_each_pair's_order": {"agree": 0, "disagree": 0, "too_close_to_tell": 1}, "mean_difference": 0.325, "mean_absolute_difference_as_percent_of_the_mean_size": 25.9, "mean_absolute_difference_in_changes_between_members_as_percent_of_their_mean_size": null}, "RPBE against r²SCAN+rVV10": {"on_each_member's_sign": {"agree": 3, "disagree": 0}, "on_each_pair's_order": {"agree": 0, "disagree": 0, "too_close_to_tell": 3}, "mean_difference": -0.0267, "mean_absolute_difference_as_percent_of_the_mean_size": 2.1, "mean_absolute_difference_in_changes_between_members_as_percent_of_their_mean_size": null}}}, {"quantity": "the saddle's energy from the gas, in eV", "methods_and_checks": ["Plane-wave PAW DFT on slabs in the DFT code, with no zero-point terms. A learned potential proposed the structures, r²SCAN+rVV10 converged them, and any other method is a single point on those. This sort of step hasn't been checked against measurements. Where 17 of our saddles' energies from the gas were set against experiments, mostly for small molecules on silicon and metals, r²SCAN+rVV10 was off by 0.38 eV on average (70% of their mean size), and too low in 16. On the same structures the error was 0.30 eV (55%) in rev-vdW-DF2, 0.28 eV (51%) in RPBE. RPBE has no dispersion term, so can put a state that dispersion binds, as it does a large adsorbed molecule, far too high. The methods' agreement is therefore also counted without it."], "members": [{"member": "AlN", "r²SCAN+rVV10": -0.31, "HSE06-D3(BJ)": -0.22, "rev-vdW-DF2": -0.07, "RPBE": 0.44, "ωB97M-V": 0.17}, {"member": "GaN", "r²SCAN+rVV10": -0.34, "HSE06-D3(BJ)": -0.21, "rev-vdW-DF2": -0.08, "RPBE": 0.43, "ωB97M-V": 0.14}, {"member": "InN", "r²SCAN+rVV10": -0.46, "HSE06-D3(BJ)": -0.29, "rev-vdW-DF2": -0.18, "RPBE": 0.3}], "agreement": {"margin": 0.03, "all methods but RPBE": {"on_each_member's_sign": {"agree": 1, "disagree": 2}, "on_each_pair's_order": {"agree": 2, "disagree": 0, "too_close_to_tell": 1}}, "all methods": {"on_each_member's_sign": {"agree": 0, "disagree": 3}, "on_each_pair's_order": {"agree": 2, "disagree": 0, "too_close_to_tell": 1}}, "HSE06-D3(BJ) against r²SCAN+rVV10": {"on_each_member's_sign": {"agree": 3, "disagree": 0}, "on_each_pair's_order": {"agree": 2, "disagree": 0, "too_close_to_tell": 1}, "mean_difference": 0.13, "mean_absolute_difference_as_percent_of_the_mean_size": 35.1, "mean_absolute_difference_in_changes_between_members_as_percent_of_their_mean_size": 53.3}, "rev-vdW-DF2 against r²SCAN+rVV10": {"on_each_member's_sign": {"agree": 3, "disagree": 0}, "on_each_pair's_order": {"agree": 2, "disagree": 0, "too_close_to_tell": 1}, "mean_difference": 0.26, "mean_absolute_difference_as_percent_of_the_mean_size": 70.3, "mean_absolute_difference_in_changes_between_members_as_percent_of_their_mean_size": 26.7}, "ωB97M-V against r²SCAN+rVV10": {"on_each_member's_sign": {"agree": 0, "disagree": 2}, "on_each_pair's_order": {"agree": 0, "disagree": 0, "too_close_to_tell": 1}, "mean_difference": 0.48, "mean_absolute_difference_as_percent_of_the_mean_size": 147.7, "mean_absolute_difference_in_changes_between_members_as_percent_of_their_mean_size": 0.0}, "RPBE against r²SCAN+rVV10": {"on_each_member's_sign": {"agree": 0, "disagree": 3}, "on_each_pair's_order": {"agree": 2, "disagree": 0, "too_close_to_tell": 1}, "mean_difference": 0.76, "mean_absolute_difference_as_percent_of_the_mean_size": 205.4, "mean_absolute_difference_in_changes_between_members_as_percent_of_their_mean_size": 13.3}}}, {"quantity": "the adsorption energy, in eV", "methods_and_checks": ["Plane-wave PAW DFT on slabs in the DFT code, with no zero-point terms. A learned potential proposed the structures, r²SCAN+rVV10 converged them, and any other method is a single point on those. This sort of step hasn't been checked against measurements. Where 17 of our saddles' energies from the gas were set against experiments, mostly for small molecules on silicon and metals, r²SCAN+rVV10 was off by 0.38 eV on average (70% of their mean size), and too low in 16. On the same structures the error was 0.30 eV (55%) in rev-vdW-DF2, 0.28 eV (51%) in RPBE. RPBE has no dispersion term, so can put a state that dispersion binds, as it does a large adsorbed molecule, far too high. The methods' agreement is therefore also counted without it."], "members": [{"member": "AlN", "r²SCAN+rVV10": -1.57, "HSE06-D3(BJ)": -1.63, "rev-vdW-DF2": -1.34, "RPBE": -0.81, "ωB97M-V": -1.41}, {"member": "GaN", "r²SCAN+rVV10": -1.58, "HSE06-D3(BJ)": -1.64, "rev-vdW-DF2": -1.33, "RPBE": -0.81, "ωB97M-V": -1.44}, {"member": "InN", "r²SCAN+rVV10": -1.72, "HSE06-D3(BJ)": -1.72, "rev-vdW-DF2": -1.41, "RPBE": -0.9}], "agreement": {"margin": 0.03, "all methods but RPBE": {"on_each_member's_sign": {"agree": 3, "disagree": 0}, "on_each_pair's_order": {"agree": 2, "disagree": 0, "too_close_to_tell": 1}}, "all methods": {"on_each_member's_sign": {"agree": 3, "disagree": 0}, "on_each_pair's_order": {"agree": 2, "disagree": 0, "too_close_to_tell": 1}}, "HSE06-D3(BJ) against r²SCAN+rVV10": {"on_each_member's_sign": {"agree": 3, "disagree": 0}, "on_each_pair's_order": {"agree": 2, "disagree": 0, "too_close_to_tell": 1}, "mean_difference": -0.04, "mean_absolute_difference_as_percent_of_the_mean_size": 2.5, "mean_absolute_difference_in_changes_between_members_as_percent_of_their_mean_size": 40.0}, "rev-vdW-DF2 against r²SCAN+rVV10": {"on_each_member's_sign": {"agree": 3, "disagree": 0}, "on_each_pair's_order": {"agree": 2, "disagree": 0, "too_close_to_tell": 1}, "mean_difference": 0.263, "mean_absolute_difference_as_percent_of_the_mean_size": 16.2, "mean_absolute_difference_in_changes_between_members_as_percent_of_their_mean_size": 53.3}, "ωB97M-V against r²SCAN+rVV10": {"on_each_member's_sign": {"agree": 2, "disagree": 0}, "on_each_pair's_order": {"agree": 0, "disagree": 0, "too_close_to_tell": 1}, "mean_difference": 0.15, "mean_absolute_difference_as_percent_of_the_mean_size": 9.5, "mean_absolute_difference_in_changes_between_members_as_percent_of_their_mean_size": null}, "RPBE against r²SCAN+rVV10": {"on_each_member's_sign": {"agree": 3, "disagree": 0}, "on_each_pair's_order": {"agree": 2, "disagree": 0, "too_close_to_tell": 1}, "mean_difference": 0.783, "mean_absolute_difference_as_percent_of_the_mean_size": 48.3, "mean_absolute_difference_in_changes_between_members_as_percent_of_their_mean_size": 40.0}}}, {"quantity": "the reaction energy, in eV", "methods_and_checks": ["Plane-wave PAW DFT on slabs in the DFT code, with no zero-point terms. A learned potential proposed the structures, r²SCAN+rVV10 converged them, and any other method is a single point on those. This sort of step hasn't been checked against measurements. Where 17 of our saddles' energies from the gas were set against experiments, mostly for small molecules on silicon and metals, r²SCAN+rVV10 was off by 0.38 eV on average (70% of their mean size), and too low in 16. On the same structures the error was 0.30 eV (55%) in rev-vdW-DF2, 0.28 eV (51%) in RPBE. RPBE has no dispersion term, so can put a state that dispersion binds, as it does a large adsorbed molecule, far too high. The methods' agreement is therefore also counted without it."], "members": [{"member": "AlN", "r²SCAN+rVV10": -1.82, "HSE06-D3(BJ)": -1.8, "rev-vdW-DF2": -1.4, "RPBE": -0.92, "ωB97M-V": -1.56}, {"member": "GaN", "r²SCAN+rVV10": -1.79, "HSE06-D3(BJ)": -1.71, "rev-vdW-DF2": -1.36, "RPBE": -0.87, "ωB97M-V": -1.5}, {"member": "InN", "r²SCAN+rVV10": -1.68, "HSE06-D3(BJ)": -1.52, "rev-vdW-DF2": -1.24, "RPBE": -0.76}], "agreement": {"margin": 0.03, "all methods but RPBE": {"on_each_member's_sign": {"agree": 3, "disagree": 0}, "on_each_pair's_order": {"agree": 2, "disagree": 0, "too_close_to_tell": 1}}, "all methods": {"on_each_member's_sign": {"agree": 3, "disagree": 0}, "on_each_pair's_order": {"agree": 2, "disagree": 0, "too_close_to_tell": 1}}, "HSE06-D3(BJ) against r²SCAN+rVV10": {"on_each_member's_sign": {"agree": 3, "disagree": 0}, "on_each_pair's_order": {"agree": 2, "disagree": 0, "too_close_to_tell": 1}, "mean_difference": 0.0867, "mean_absolute_difference_as_percent_of_the_mean_size": 4.9, "mean_absolute_difference_in_changes_between_members_as_percent_of_their_mean_size": 100.0}, "rev-vdW-DF2 against r²SCAN+rVV10": {"on_each_member's_sign": {"agree": 3, "disagree": 0}, "on_each_pair's_order": {"agree": 2, "disagree": 0, "too_close_to_tell": 1}, "mean_difference": 0.43, "mean_absolute_difference_as_percent_of_the_mean_size": 24.4, "mean_absolute_difference_in_changes_between_members_as_percent_of_their_mean_size": 14.3}, "ωB97M-V against r²SCAN+rVV10": {"on_each_member's_sign": {"agree": 2, "disagree": 0}, "on_each_pair's_order": {"agree": 0, "disagree": 0, "too_close_to_tell": 1}, "mean_difference": 0.275, "mean_absolute_difference_as_percent_of_the_mean_size": 15.2, "mean_absolute_difference_in_changes_between_members_as_percent_of_their_mean_size": 100.0}, "RPBE against r²SCAN+rVV10": {"on_each_member's_sign": {"agree": 3, "disagree": 0}, "on_each_pair's_order": {"agree": 2, "disagree": 0, "too_close_to_tell": 1}, "mean_difference": 0.913, "mean_absolute_difference_as_percent_of_the_mean_size": 51.8, "mean_absolute_difference_in_changes_between_members_as_percent_of_their_mean_size": 14.3}}}]}